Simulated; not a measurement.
{"material": "amorphous SiO₂/largely crystalline HfO₂ with an oxide layer of W, at 10.9×10¹⁴ cations/cm²", "family": "thinner and thicker dipole layers between amorphous silica and largely crystalline hafnia", "design": {"dopant": "W", "codopant": null, "share": 50, "cations": 12}, "added_cations_1e14_per_cm2": {"W": 10.88}, "method": "Learned potentials made this structure. NEP89 quenched the two films, and PET-MAD relaxed them, and then, with every mass set to 25 u, melted the middle of the stack at 5000 K, held it at 3200 K for 4.5 ps, cooled it to 1400 K in 9 ps and then to 100 K, and relaxed it. r²SCAN at 500 eV (PAW, Γ point, dipole correction) then relaxed it for up to 12 steps, towards 0.12 eV/Å. Atoms tagged 0 stayed where the potentials put them, and those tagged 2 moved as one body. The undoped stacks' and crystalline oxides' values were calculated beforehand in the DFT code, with the same PAW files. A threshold shift is the vacuum step of a blank, which is the same stack with a layer of HfO₂, less this stack's. Each film's order is measured by the strongest Bragg peak of its outermost 12 cations, which is 1 in a perfect crystal. With only that many atoms, even a glass has a sizeable peak by chance. They are mostly atoms that are held during the melt, so either film can be less ordered nearer the layer. A cell counts only if a chain of bonds to oxygen joins the silica to the hafnia. By our own rule, a bond is within 1.25 times the sum of two covalent radii, or 3.1 Å for Ag, Cd, Hg, Tl, Pb, Bi and Po. This test wasn't applied to the blank's cells, or to those of the check against measurements. The blank's layer has as many cations as this one. What HSE06 adds to the blank is taken from a blank with eight.", "check_against_measurements": "At this dose the method failed its check. With La, Al and Y, mean shifts from the blank were 0.37 V off, where predicting no shift gives 0.29, though the three came out in the measured order. From the stack with no layer, which wasn't the check's zero, they were 0.20 V off. The measured values were interpolated or scaled from other doses, and the other elements and quantities are unchecked at this one. No measured shift was compared for W.", "limits": "There is no silicon channel, gate metal or fixed charge, and the layer was put at the interface by hand. The potentials have no explicit long-range electrostatics. PET-MAD's energies favour large dipoles more than r²SCAN's do, so it probably exaggerates differences between layers. The slab's free faces can set its gap. The melt's height is fixed by an assumed volume for each oxide, which the added thickness mostly repeats.", "zero_of_the_shifts": "The blank only adds HfO₂ to HfO₂, which should shift nothing, yet its vacuum step lies 0.41 ± 0.05 V from that of the stack with no layer, for an unknown cause. So the zero of these shifts is unsure by about that much, and those from the blank were mostly more negative than the measured ones. This layer's mean shift is negative from the blank and positive from the stack with no layer, so the calculation doesn't show which way it moves a threshold.", "threshold_shift_of_all_cells_V": {"mean": -0.392, "standard_error": 0.086, "cells": 108, "mean_from_the_stack_with_no_layer": 0.01}, "r2SCAN": {"vacuum_step_hafnia_less_silica_eV": -0.672, "slab_gap_eV": 2.273, "highest_filled_state_shares": {"O": 0.95, "Si": 0.0, "Hf": 0.05, "W": 0.0}, "lowest_empty_state_shares": {"O": 0.38, "Si": 0.02, "Hf": 0.0, "W": 0.6}, "threshold_shift_V": -1.606, "largest_force_left_eV_per_angstrom": 0.401, "dopants": {"W": {"effective_coordination_number": 4.16, "oxygen_bond_angstrom": 1.816, "share_of_its_oxygens_on_Si": 0.17, "share_of_its_oxygens_on_Hf": 0.38}}, "strongest_Bragg_peak_of_the_outermost": {"Hf": 1.0, "Si": 0.54}, "fewest_bonds_to_cut_to_part_the_films": 5, "Si_O_Si_bridges": 44, "oxygens_on_one_Si": 8, "O_O_bonds": 0}, "structure_from_the_learned_potentials": {"cell_angstrom": [10.5, 10.5, 33.0], "elements": "O O O Si O O Si O O Si Si Si O O Si Si O Si O Si O Si Si Si O O Si O Si O O O Si Si O O Si O O Si O O Si O O O O O O O O O O Si O Si Si O O Si O O O O O O O O Si O O O O Hf Hf O O O O O O O O Hf Hf O O Hf O O O Hf O O O O Hf Hf O O O O Hf O Hf O O O Hf O Hf Hf O O O O O Hf Hf Hf O O O Hf Hf O O Hf O Hf O O O Hf O Hf O O O O Hf O Hf O W O W O O O O O O O O O O O O O O W W O O O W O O O W O O O O O W W O W O O W W O O O O O O W O", "tags": "011011110011110001000010000011011101011110111101000011001110011110001010212112212221211212111111112222111222212212111221122122111222221121122211111111111111111111111111111111111111111111111111", "positions_angstrom": [[9.99, 1.163, 5.421], [6.948, 0.549, 11.355], [4.702, 1.268, 12.396], [6.334, 0.602, 7.211], [10.311, 8.024, 9.321], [6.79, 1.619, 19.931], [0.321, 4.278, 11.097], [0.472, 9.11, 11.458], [8.33, 4.993, 7.914], [7.31, 4.896, 9.178], [10.459, 1.736, 9.333], [4.158, 8.899, 9.721], [8.448, 9.335, 10.395], [5.215, 9.453, 13.308], [10.016, 8.405, 7.802], [2.273, 7.023, 7.031], [2.165, 5.665, 6.133], [7.609, 6.589, 11.602], [5.89, 4.426, 8.498], [10.462, 2.546, 6.21], [2.137, 4.033, 8.203], [7.879, 7.685, 5.988], [3.821, 3.771, 11.469], [8.198, 4.75, 6.297], [9.816, 9.944, 7.301], [5.176, 10.099, 6.659], [4.969, 8.501, 6.881], [7.59, 0.715, 6.193], [6.996, 3.828, 11.819], [7.224, 6.279, 10.035], [8.616, 7.689, 7.426], [5.397, 3.931, 11.709], [1.78, 4.358, 13.602], [9.698, 8.401, 10.757], [2.608, 6.528, 8.556], [7.594, 3.745, 10.292], [9.007, 10.452, 5.976], [1.142, 5.033, 12.28], [3.2, 4.943, 10.534], [7.792, 0.25, 9.997], [2.489, 0.215, 11.557], [3.49, 7.952, 6.437], [5.082, 7.999, 12.555], [9.131, 7.161, 11.625], [8.935, 1.37, 9.75], [5.313, 7.664, 15.801], [8.546, 9.016, 5.224], [3.55, 2.451, 10.542], [6.987, 0.029, 8.576], [0.841, 7.789, 7.081], [8.214, 6.169, 5.454], [1.482, 3.083, 5.85], [4.45, 8.089, 11.08], [3.836, 0.96, 11.068], [6.249, 7.796, 6.143], [5.566, 3.624, 7.099], [2.157, 5.2, 9.322], [6.631, 7.624, 12.33], [0.85, 0.401, 9.492], [2.477, 4.132, 6.618], [10.492, 2.224, 7.793], [7.518, 2.623, 12.798], [4.554, 10.486, 9.972], [2.532, 8.965, 9.593], [4.161, 6.991, 13.434], [5.664, 2.043, 7.411], [4.088, 3.887, 6.47], [4.992, 8.235, 8.47], [1.556, 9.886, 10.528], [6.736, 4.058, 6.05], [0.61, 5.315, 9.885], [9.41, 3.754, 5.867], [3.667, 0.361, 25.762], [9.002, 0.176, 23.704], [2.254, 5.618, 26.247], [8.591, 5.573, 21.74], [5.277, 0.29, 21.924], [8.875, 2.119, 27.726], [8.877, 9.115, 27.727], [2.644, 10.464, 22.043], [1.139, 0.368, 25.961], [6.39, 3.869, 25.962], [0.818, 9.119, 27.773], [6.366, 5.84, 22.32], [10.171, 0.367, 27.354], [6.778, 3.838, 22.564], [2.046, 7.215, 22.459], [2.256, 9.118, 26.247], [4.838, 2.801, 20.926], [8.876, 5.619, 27.729], [7.771, 0.676, 16.676], [8.677, 4.002, 23.356], [5.196, 2.039, 23.647], [10.388, 6.212, 23.579], [4.676, 6.95, 21.842], [4.839, 8.932, 23.472], [3.734, 7.278, 23.642], [6.576, 1.836, 22.017], [8.919, 7.362, 25.769], [3.625, 9.115, 27.72], [8.919, 0.363, 25.77], [0.817, 2.119, 27.774], [1.271, 9.127, 22.401], [7.738, 9.185, 24.179], [9.713, 6.353, 20.27], [6.391, 0.37, 25.961], [3.666, 3.865, 25.763], [1.138, 3.868, 25.959], [4.919, 7.368, 27.348], [0.282, 3.765, 23.039], [7.507, 9.119, 26.254], [2.254, 2.119, 26.246], [2.436, 9.104, 24.163], [6.065, 2.118, 27.775], [4.992, 5.515, 23.826], [6.623, 9.212, 19.849], [8.07, 2.067, 23.941], [4.918, 0.367, 27.347], [10.171, 3.867, 27.353], [8.447, 9.336, 20.287], [2.67, 2.145, 24.112], [1.14, 7.367, 25.96], [6.392, 7.369, 25.963], [4.005, 3.62, 23.736], [4.919, 3.867, 27.348], [6.066, 5.617, 27.776], [7.742, 5.749, 24.087], [5.393, 8.854, 21.361], [2.456, 5.374, 24.14], [7.506, 2.119, 26.253], [3.624, 2.116, 27.717], [3.626, 5.619, 27.718], [0.819, 5.617, 27.773], [10.171, 7.367, 27.353], [10.232, 9.058, 23.771], [8.754, 7.556, 23.45], [3.668, 7.363, 25.762], [8.857, 7.761, 18.933], [7.111, 7.744, 22.116], [8.916, 3.866, 25.77], [7.506, 5.618, 26.255], [6.065, 9.12, 27.775], [3.855, 0.312, 23.534], [8.91, 5.314, 18.785], [4.176, 6.495, 15.301], [4.974, 4.992, 15.433], [2.414, 8.058, 19.124], [2.911, 6.639, 16.718], [9.533, 3.863, 12.004], [3.244, 6.168, 19.581], [10.049, 9.973, 15.62], [1.128, 4.155, 17.252], [9.611, 8.092, 21.514], [0.92, 2.501, 20.253], [9.985, 6.253, 16.313], [3.094, 4.432, 21.906], [1.212, 8.739, 20.266], [1.985, 5.374, 14.852], [9.551, 0.413, 19.607], [9.824, 1.083, 12.886], [0.59, 2.834, 10.368], [1.179, 5.316, 22.743], [10.081, 1.64, 20.843], [3.894, 8.637, 19.98], [5.758, 5.193, 20.394], [8.087, 8.117, 16.44], [8.175, 6.46, 17.537], [6.54, 6.483, 17.959], [6.044, 1.415, 14.608], [7.83, 4.675, 16.56], [8.369, 9.787, 15.719], [0.101, 0.657, 22.309], [1.028, 6.665, 18.456], [0.638, 3.231, 14.008], [2.381, 9.074, 17.769], [4.351, 0.772, 18.821], [5.251, 2.158, 19.147], [1.161, 5.78, 16.779], [8.914, 2.742, 18.078], [7.833, 2.864, 16.79], [8.023, 0.186, 21.909], [7.462, 5.24, 12.469], [4.037, 4.756, 20.276], [6.223, 0.515, 13.168], [3.139, 3.718, 12.963], [6.139, 2.685, 17.528], [8.832, 2.788, 21.474], [7.737, 10.002, 13.998], [8.774, 2.53, 15.155], [0.859, 5.459, 20.956], [9.448, 2.631, 13.432], [3.957, 3.69, 18.816]]}, "structure_after_r2SCAN": {"cell_angstrom": [10.5, 10.5, 33.0], "elements": "O O O Si O O Si O O Si Si Si O O Si Si O Si O Si O Si Si Si O O Si O Si O O O Si Si O O Si O O Si O O Si O O O O O O O O O O Si O Si Si O O Si O O O O O O O O Si O O O O Hf Hf O O O O O O O O Hf Hf O O Hf O O O Hf O O O O Hf Hf O O O O Hf O Hf O O O Hf O Hf Hf O O O O O Hf Hf Hf O O O Hf Hf O O Hf O Hf O O O Hf O Hf O O O O Hf O Hf O W O W O O O O O O O O O O O O O O W W O O O W O O O W O O O O O W W O W O O W W O O O O O O W O", "tags": "011011110011110001000010000011011101011110111101000011001110011110001010212112212221211212111111112222111222212212111221122122111222221121122211111111111111111111111111111111111111111111111111", "positions_angstrom": [[9.99, 1.163, 5.421], [7.029, 0.521, 11.374], [4.786, 1.189, 12.441], [6.334, 0.602, 7.211], [10.331, 7.994, 9.309], [7.333, 0.95, 19.713], [0.39, 4.26, 11.114], [0.539, 9.088, 11.445], [8.33, 4.993, 7.914], [7.31, 4.896, 9.178], [10.459, 1.742, 9.328], [4.152, 8.834, 9.728], [8.522, 9.354, 10.349], [5.117, 9.337, 13.264], [10.016, 8.405, 7.802], [2.273, 7.023, 7.031], [2.165, 5.665, 6.133], [7.642, 6.6, 11.566], [5.89, 4.426, 8.498], [10.462, 2.546, 6.21], [2.137, 4.033, 8.203], [7.879, 7.685, 5.988], [3.98, 3.675, 11.32], [8.198, 4.75, 6.297], [9.816, 9.944, 7.301], [5.176, 10.099, 6.659], [4.969, 8.501, 6.881], [7.59, 0.715, 6.193], [7.12, 3.843, 11.818], [7.247, 6.286, 10.01], [8.616, 7.689, 7.426], [5.52, 3.926, 11.655], [1.958, 4.048, 13.461], [9.752, 8.407, 10.744], [2.608, 6.528, 8.556], [7.689, 3.767, 10.277], [9.007, 10.452, 5.976], [1.325, 4.919, 12.271], [3.301, 4.862, 10.457], [7.828, 0.25, 9.968], [2.52, 0.275, 11.52], [3.49, 7.952, 6.437], [5.051, 7.899, 12.481], [9.152, 7.193, 11.624], [8.918, 1.408, 9.702], [5.527, 7.54, 15.682], [8.546, 9.016, 5.224], [3.816, 2.346, 10.392], [6.987, 0.029, 8.576], [0.841, 7.789, 7.081], [8.214, 6.169, 5.454], [1.482, 3.083, 5.85], [4.351, 7.928, 11.041], [3.94, 0.901, 11.083], [6.249, 7.796, 6.143], [5.566, 3.624, 7.099], [2.19, 5.191, 9.322], [6.608, 7.621, 12.221], [0.821, 0.394, 9.494], [2.477, 4.132, 6.618], [10.492, 2.224, 7.793], [7.652, 2.648, 12.788], [4.666, 10.346, 10.084], [2.547, 9.011, 9.563], [4.229, 6.818, 13.363], [5.664, 2.043, 7.411], [4.088, 3.887, 6.47], [4.992, 8.235, 8.47], [1.581, 9.918, 10.518], [6.736, 4.058, 6.05], [0.67, 5.334, 9.933], [9.41, 3.754, 5.867], [4.364, -0.654, 25.248], [9.782, -0.846, 23.23], [2.952, 4.603, 25.732], [9.203, 4.671, 21.265], [6.107, -0.754, 21.623], [9.573, 1.104, 27.212], [9.575, 8.1, 27.213], [3.528, 9.353, 21.506], [1.837, -0.647, 25.447], [7.088, 2.854, 25.448], [1.515, 8.104, 27.259], [7.046, 4.806, 21.723], [10.869, -0.648, 26.839], [7.543, 2.85, 22.122], [2.644, 6.228, 21.973], [2.953, 8.103, 25.733], [5.291, 1.811, 21.048], [9.574, 4.604, 27.214], [8.039, -0.108, 16.405], [9.412, 3.07, 22.896], [5.965, 1.01, 23.396], [10.949, 5.151, 23.11], [5.185, 5.859, 21.131], [5.506, 7.784, 22.918], [4.361, 6.208, 23.131], [7.337, 0.837, 21.775], [9.616, 6.347, 25.255], [4.323, 8.101, 27.206], [9.617, -0.652, 25.256], [1.514, 1.104, 27.26], [2.001, 8.181, 21.9], [8.439, 8.204, 23.639], [10.272, 5.498, 19.73], [7.089, -0.645, 25.447], [4.363, 2.85, 25.249], [1.835, 2.853, 25.444], [5.616, 6.353, 26.834], [1.021, 2.741, 22.59], [8.204, 8.104, 25.74], [2.951, 1.104, 25.732], [3.141, 8.126, 23.662], [6.762, 1.103, 27.261], [5.622, 4.49, 23.188], [7.207, 8.465, 19.415], [8.819, 1.069, 23.467], [5.616, -0.648, 26.833], [10.869, 2.852, 26.838], [9.05, 8.501, 19.788], [3.378, 1.093, 23.544], [1.838, 6.352, 25.446], [7.09, 6.354, 25.449], [4.706, 2.529, 23.129], [5.616, 2.853, 26.833], [6.763, 4.602, 27.261], [8.37, 4.783, 23.584], [5.939, 7.909, 20.809], [3.085, 4.389, 23.644], [8.203, 1.104, 25.739], [4.321, 1.101, 27.203], [4.323, 4.604, 27.204], [1.516, 4.602, 27.259], [10.868, 6.352, 26.838], [10.927, 7.996, 23.231], [9.372, 6.552, 22.896], [4.365, 6.349, 25.248], [9.302, 6.96, 18.396], [7.64, 6.754, 21.537], [9.614, 2.851, 25.256], [8.204, 4.604, 25.741], [6.763, 8.105, 27.26], [4.614, -0.729, 23.094], [9.164, 4.539, 18.38], [4.462, 6.307, 15.183], [5.381, 4.878, 15.185], [2.962, 7.45, 18.483], [3.186, 6.276, 16.604], [9.616, 3.908, 12.039], [3.698, 5.463, 18.963], [10.164, 9.25, 15.035], [1.472, 3.529, 17.034], [10.165, 7.161, 20.952], [1.666, 1.498, 19.766], [10.289, 5.477, 15.974], [3.594, 3.62, 21.398], [1.868, 7.955, 19.822], [2.354, 4.962, 14.745], [10.186, -0.45, 19.1], [9.927, 1.031, 12.396], [0.627, 2.834, 10.342], [1.79, 4.333, 22.24], [10.824, 0.673, 20.39], [4.524, 7.825, 19.262], [6.368, 4.076, 19.886], [8.311, 7.325, 15.941], [8.425, 5.704, 17.152], [6.827, 5.86, 17.692], [6.369, 1.194, 14.588], [7.982, 3.936, 16.224], [8.505, 9.061, 15.325], [0.893, -0.347, 21.838], [1.319, 6.044, 18.157], [0.782, 2.976, 13.857], [2.745, 8.712, 17.363], [4.839, -0.014, 18.876], [5.646, 1.422, 19.226], [1.452, 5.141, 16.518], [9.099, 2.028, 17.76], [7.958, 2.121, 16.534], [8.813, -0.724, 21.442], [7.524, 5.274, 12.463], [4.526, 4.27, 19.923], [6.275, 0.303, 13.118], [3.267, 3.421, 12.766], [6.391, 1.923, 17.447], [9.651, 1.87, 21.041], [7.716, 9.595, 13.727], [9.015, 1.816, 14.9], [1.338, 4.502, 20.475], [9.557, 2.423, 13.266], [4.33, 2.86, 18.786]]}, "notes_on_the_results": {"note": "This is one small cell. Its step scatters from cell to cell by 0.6 to 1.2 V, depending on the layer, so only the mean of many is a prediction. A state's shares are as the DFT code divides it among the atoms, and another division would give other shares. In 25 of the 108 cells in the mean, cutting 3 bonds or fewer would part the two films. The other 83 have a mean shift of −0.36 ± 0.10 V."}, "run_times": ["melt and quench of 2 cells with the learned potential PET-MAD, 64 runs (192 atoms): 2,823 to 6,207 s each on 4 vCPUs (AMD EPYC, Intel Xeon).", "r²SCAN relaxation, 128 runs (192 atoms): 179 to 1,510 s each on 16 vCPUs (AMD EPYC, Intel Xeon).", "HSE06 single point, 4 runs (192 atoms): 663 to 1,367 s each on 16 vCPUs (AMD EPYC, Intel Xeon)."]}